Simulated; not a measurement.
{"formula": "ZrAu", "space_group": "P4/nmm", "property": "electric field gradients and quadrupole couplings", "method": {"name": "r²SCAN", "program": "dft", "known_error": "These runs use's own PAW data, which differ from the ground state's."}, "notes": ["The gradients are for atoms at rest. Vzz is the tensor's principal value of largest size. A coupling is the size of eQVzz/h, for the isotope's tabulated quadrupole moment Q (Stone, IAEA, INDC(NDS)-0833, 2021).", "Spin–orbit coupling is left out, which can move the gradients at and beside Au. In our tests it moved some heavy elements' by next to nothing, and Bi's in Bi₂Se₃ by over half."], "caution": "Some of these results are doubtful; see the notes after them.", "structure": {"origin_choice": 2, "cell": {"a": 3.54, "c": 6.357}, "sites": [["Zr", "2c", 0.25, 0.25, 0.1512], ["Au", "2c", 0.25, 0.25, 0.6274]], "relaxed_in": "r²SCAN", "starting_structure": "a calculated one from the Open Quantum Materials Database"}, "values": {"sites": {"Zr": {"Vzz_1e21_V_per_m2": 4.67, "asymmetry": 0.0, "isotope": "91Zr", "quadrupole_coupling_size_MHz": 19.9, "highest_NQR_line_MHz": 5.97}, "Au": {"Vzz_1e21_V_per_m2": -17.3, "asymmetry": 0.0, "Vzz_axis": "along c (towards a neighbouring Zr)", "isotope": "197Au", "quadrupole_coupling_size_MHz": 228, "highest_NQR_line_MHz": 114}}}, "ground_state": {"method": "r²SCAN", "program": "dft", "energy_above_hull_meV_per_atom": 0, "magnetic_order": "none"}, "notes_on_the_results": {"notes": ["By Löwdin's projections in the DFT code, Au's d orbitals hold 9.57 electrons, and dxy + dx²−y² − (dxz + dyz)/2 − dz² is +0.03, with z along the axis of Vzz. These counts move charge from anions to cations, so they compare only between sites with like neighbours, and to about 0.03 electron. A positive imbalance makes Vzz more positive, but uneven p orbitals, which aren't counted, often outweigh it.", "The gradient at Au is less sure than the known error says. Those of linear gold(I) were 11 to 38% too small, and those of square-planar gold(III) up to 1.9 mm/s off, most of all where the measured one is near zero.", "At Zr, a coarser mesh of k-points may change the gradient by up to a quarter, or by 0.04 × 10²¹ V/m² where it is small."]}, "run_times": {"this_property": ["r²SCAN single point with electric field gradients (4 atoms, 12,288 k-points): 70 s on 4 vCPUs (Intel Xeon).", "r²SCAN single point with electric field gradients on a coarser k-mesh as a check (4 atoms, 4,608 k-points): 46 s on 4 vCPUs (Intel Xeon).", "r²SCAN single point (4 atoms, 2,700 k-points): 17 s on 4 vCPUs (AMD EPYC).", "Together these used 8.9 vCPU-minutes."]}}